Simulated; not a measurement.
{"formula": "MgV2O6", "space_group": "C2/m", "property": "quasiparticle band gap", "method": {"name": "G₀W₀ from r²SCAN with the DFT code's correction for the incomplete basis, without phonons or spin–orbit coupling", "program": "The DFT code, with the basis correction from", "known_error": "In our tests on 28 compounds of Ti, V or Cr, G₀W₀ from r²SCAN with the basis correction and the self-energy's diagonal alone missed 9 measured band gaps by 0.3 eV on average (by 6% in the median) and by 0.9 at worst, and was too wide in 7 and too narrow in 2. It lay from 0.27 eV below to 2.61 eV above the 19 measured optical gaps, which excitons can lower, and differed from them by 32% in the median. Spin–orbit coupling was included in 24 of those tests."}, "notes": ["Excitons absorb light below this gap: by some tens of meV in a covalent semiconductor, by up to several tenths of an eV in an oxide, and by 1 to 4 eV where molecular ions or separate groups, such as NO₂⁻ or VO₄³⁻, hold them.", "Coordinates of k are in the reciprocal axes of the conventional cell.", "The remaining notes are on the crystal's structure and ground state.", "A real form can lie above another if it is made at high pressure or temperature. DFT can also misrank two forms, as r²SCAN puts rutile above anatase, and hcp Co above bcc."], "caution": "Some of these results are doubtful; see the notes after them.", "structure": {"cell": {"a": 9.326, "b": 3.44, "c": 6.784, "beta": 111.57}, "sites": [["Mg", "2a", 0, 0, 0], ["V", "4i", 0.1952, 0, 0.6596], ["O", "4i", 0.0417, 0, 0.7267], ["O", "4i", 0.3085, 0, 0.4364], ["O", "4i", 0.3489, 0, 0.8854]], "relaxed_in": "r²SCAN", "starting_structure": "a measured one from the Crystallography Open Database"}, "values": {"band_gap_eV": 4.3, "gap_type": "direct, or nearly so", "valence_top_at": "near k = (0.51, 0.4, −0.58)", "conduction_bottom_at": "near k = (0.51, 0.4, −0.58)", "least_direct_gap_eV": 4.3, "numerical_error_eV": 0.25, "quasiparticle_weight_at_valence_top": 0.72, "quasiparticle_weight_at_conduction_bottom": 0.73, "gap_between_the_same_states_in_r²SCAN_eV": 3.01, "gap_between_the_same_states_with_bare_exchange_eV": 15.0}, "ground_state": {"method": "r²SCAN", "program": "dft", "energy_above_hull_meV_per_atom": 13, "band_gap_eV": 3.0, "magnetic_order": "none"}, "notes_on_the_results": {"notes": ["Other k-points, in another valley or along a flat band, lie so near an edge in energy that whether the gap is direct is too close to tell.", "On 72 k-points, with the screening and the empty bands cut off at 100 eV, G₀W₀'s gap is an unconverged 4.63 eV between the final edge states. Extrapolating the mesh, from 24 and 72 points, changes that by −0.01 eV. The DFT code's own correction for the incomplete basis, taken from two further runs on that finer mesh, one without it and one with it and with the program's own choice of bands and screening cutoff, changes it by −0.32 eV. An edge lies between the mesh's points, where the correction is interpolated. The numerical error is about ±0.25 eV, mostly from the basis. The basis's share of that error isn't measured for this crystal, but is taken as 40% of the correction, and at least 0.25 eV.", "The compact d levels of V converge very slowly with the basis in GW, so where they form a band edge, the gap rests on the DFT code's correction for that basis, and may be off by a few tenths of an eV. Its accuracy isn't established for V, where the error may be larger.", "As is usual, this G₀W₀ takes only the self-energy's diagonal, and linearises the quasiparticle equation. The weights Z are from the runs without the basis correction.", "The DFT code gives the quasiparticle levels and their correction for the basis, and our own scripts extrapolate them in k-points and interpolate them onto a denser mesh of k-points.", "The remaining notes are on the crystal's structure and ground state.", "The crystal lies 13 meV per atom above another structure of this formula, one built by analogy with a form of NiV₂O₆, in space group C2/c."]}, "run_times": {"this_property": ["G₀W₀@r²SCAN quasiparticle energies with their ground state (9 atoms, 24 k-points, 266 bands, 100 eV screening cutoff): 46 s on 4 vCPUs (AMD EPYC).", "G₀W₀@r²SCAN quasiparticle energies with their ground state (9 atoms, 72 k-points, 266 bands, 100 eV screening cutoff): 4.7 min on 16 vCPUs (AMD EPYC).", "r²SCAN single point with band energies (9 atoms, 108 k-points, bands at 24 k-points): 9 s on 4 vCPUs (AMD EPYC).", "G₀W₀@r²SCAN quasiparticle energies without the basis correction, with their ground state (9 atoms, 72 k-points, 266 bands, 100 eV screening cutoff): 57 s on 4 vCPUs (Intel Xeon).", "G₀W₀@r²SCAN quasiparticle energies with the basis correction, with their ground state (9 atoms, 72 k-points, 201 bands, 100 eV screening cutoff): 71 s on 4 vCPUs (Intel Xeon).", "Together these used 88 vCPU-minutes."]}}